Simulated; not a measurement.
{"formula": "Ga3AlN4", "space_group": "Cm", "property": "point defect", "of": {"defect": "N on Ga's site", "site": ["Ga", "2a", 0, 0, 0]}, "method": {"name": "HSE06 supercell at one k-point, with the atoms held where r²SCAN left them after a search in PBEsol, and corrected for its size", "program": "VASP 6.6.1, with our DFT code for the band gap and the permittivities, and pydefect 0.10.1 for the correction", "known_error": "This sort of defect wasn't checked systematically, but donors' levels deeper than 0.1 eV were 0.3 eV from measured ones on average, and anion vacancies' 0.5 eV."}, "notes": ["Only the nearest neighbours are listed, so longer bonds may be left out.", "The remaining notes are on the crystal's structure and ground state.", "The gap in r²SCAN is typically 20 to 30% too narrow, by our tests."], "caution": "Some of these results are doubtful; see the notes after them.", "structure": {"cell": {"a": 11.647, "b": 3.164, "c": 5.477, "beta": 118.05}, "sites": [["Ga", "2a", 0, 0, 0], ["Ga", "2a", 0.2487, 0, 0.5817], ["Ga", "2a", 0.498, 0, 0.4964], ["Al", "2a", 0.7482, 0, 0.0808], ["N", "2a", 0.1908, 0, 0.1837], ["N", "2a", 0.4379, 0, 0.7712], ["N", "2a", 0.6879, 0, 0.6937], ["N", "2a", 0.9332, 0, 0.2651]], "relaxed_in": "r²SCAN", "starting_structure": "an ordered model of a disordered alloy, made by putting other elements into a structure from the Materials Project or the Crystallography Open Database and relaxing it with the learned potential PET-OMat"}, "values": {"host_band_gap_eV": 3.73, "stable_charges": [2, 1, 0, -1], "transition_levels": [{"charges": "+2/+1", "above_valence_band_eV": 0.73, "below_conduction_band_eV": 3.0}, {"charges": "+1/0", "above_valence_band_eV": 1.85, "below_conduction_band_eV": 1.88}, {"charges": "0/-1", "above_valence_band_eV": 2.63, "below_conduction_band_eV": 1.1}]}, "ground_state": {"method": "r²SCAN", "program": "our DFT code", "energy_above_hull_meV_per_atom": 4, "magnetic_order": "none"}, "notes_on_the_results": {"notes": ["Charges from +2 to −2 were calculated, in a supercell of 72 atoms whose images lie 9.5 Å apart. There, at one mean-value k-point, away from Γ, VASP relaxed 19 defect structures with PBEsol, and then, with r²SCAN, the best at each charge that the defect held. A relaxation stops, often at its first step in the second functional, once it is predicted to gain under 4 meV more in the first or 8 meV in the second, and that gain is counted. One that runs out of steps may have up to 50 meV left. The size correction (after Kumagai and Oba) uses a static permittivity of 9.0 to 10.1 by axis. Of three sites it is on the one that is lowest at a charge of +2, by 0.01 and 0.28 eV in PBEsol. Its other charges were started only there, and on another site its levels may differ.", "VASP then ran HSE06 on five of the defect's structures and on the perfect cell, with the atoms held. Those are the states that were stable in r²SCAN or might become so, and the hybrid hasn't tested any other charge. The valence-band top is the perfect cell's highest level, moved by r²SCAN's step from its k-point to the true top, and the gap of 3.7 eV is HSE06's by our DFT code.", "As the Fermi level rises through the gap, the defect's charge goes from +2 to +1, then 0, then −1. (+2/+1) lies 0.73 eV above the valence-band top and 3.00 eV below the conduction-band bottom. (+1/0) lies 1.85 eV above the valence-band top and 1.88 eV below the conduction-band bottom. (0/−1) lies 2.63 eV above the valence-band top and 1.10 eV below the conduction-band bottom.", "Counting from the valence-band top, the study from r²SCAN's energies, in the same gap, has (+2/+1) at 0.61 eV; (+1/0) at 1.93 eV; (0/−1) at 2.50 eV.", "At a charge of +2, it has 4 N at 1.53 to 1.64 Å, where Ga had 4 N at 1.93 to 1.96 Å. At a charge of +1, with one unpaired electron and 74% of the atoms' spin on two N, it has 3 N at 1.48 Å, where Ga had 4 N at 1.93 to 1.96 Å, and lies 0.3 Å off the site. At a charge of 0, it has 3 N at 1.54 Å, where Ga had 4 N at 1.93 to 1.96 Å, and lies 0.3 Å off the site. At a charge of −1, with one unpaired electron and 71% of the atoms' spin on one N, it has 2 N at 1.49 Å, where Ga had 4 N at 1.93 to 1.96 Å, and lies 0.5 Å off the site.", "HSE06 often makes so wide a gap too narrow, by a few tenths of an eV or, in the widest, by over 2 eV, so levels may lie further from one edge or both than is given, and one just inside the true gap may be missed.", "Another form of this crystal is 1 meV per atom lower, so this one may be unstable to a distortion that this supercell can't hold."]}, "run_times": {"this_property": ["Our DFT code, r²SCAN single point (8 atoms, 120 k-points): 7 s on 4 vCPUs (AMD EPYC).", "Our DFT code, HSE06 single point (8 atoms, 135 k-points): 28 s on 16 vCPUs (AMD EPYC).", "Our DFT code, r²SCAN single point with band energies (8 atoms, 243 k-points, bands at 4 k-points): 7 s on 4 vCPUs (AMD EPYC).", "Our DFT code, r²SCAN DFPT Γ-point phonons, permittivity and Born charges with their ground state (8 atoms, 200 k-points, further k-points of its own for the field's response): 19 s on 16 vCPUs (AMD EPYC).", "pydefect, finite-size charge corrections, 22 runs: 2 to 3 s each on 4 vCPUs, summing to 50 s.", "Its runs, timed or not, include those on the perfect crystal, and the semilocal search for the defect's structures."]}}